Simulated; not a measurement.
{"formula": "VPd2Pt9", "space_group": "P4/mmm", "property": "magnetic ordering temperature, exchange couplings and magnons", "method": {"name": "r²SCAN linear response, with a classical Monte Carlo", "program": "The DFT code and UppASD 6.0.2"}, "notes": ["The spins are turned slightly, with all the electrons free to relax, and the energy is mapped on E = −Σ J e·e over pairs of unit vectors, so a positive J favours parallel spins.", "The Curie–Weiss temperature is much rougher than an ordering temperature, and can have the wrong sign where couplings compete.", "A coupling's neighbours are the number of such pairs that an atom of its first site has, on average.", "The values leave out spin–orbit coupling.", "The remaining notes are on the crystal's structure and ground state.", "r²SCAN can give a metal moments that are too large, or that the real one lacks, and can choose the wrong order."], "caution": "Some of these results are doubtful; see the notes after them.", "values": {"curie_temperature_K": 230, "mean_field_temperature_K": 319, "curie_weiss_temperature_K": 319, "model_keeps_the_order": true, "magnon_bandwidth_meV": 229, "mean_spins_by_hirshfeld_partitioning_μB": {"V": 1.36}, "chief_couplings": [{"pair": "V–V", "distance_Å": 3.91, "neighbours": 4, "J_meV": 0.6}, {"pair": "V–V", "distance_Å": 5.52, "neighbours": 4, "J_meV": 17.8}, {"pair": "V–V", "distance_Å": 14.16, "neighbours": 8, "J_meV": 0.5}]}, "structure": {"cell": {"a": 3.906, "c": 11.807}, "sites": [["V", "1a", 0, 0, 0], ["Pd", "2g", 0, 0, 0.3322], ["Pt", "1c", 0.5, 0.5, 0], ["Pt", "2e", 0, 0.5, 0.5], ["Pt", "2h", 0.5, 0.5, 0.3296], ["Pt", "4i", 0, 0.5, 0.16]], "relaxed_in": "r²SCAN", "starting_structure": "a calculated one from the Alexandria database"}, "ground_state": {"method": "r²SCAN", "program": "dft", "energy_above_hull_meV_per_atom": 9, "magnetic_order": "ferromagnetic"}, "notes_on_the_results": {"notes": ["In this calculation it is a metal. The spins of V are given the atoms' own moments, by Hirshfeld's partitioning, since the DFT code's figure for the moment that turns with each is much smaller, or of the other sign. The magnons depend on that choice, and are rough.", "All of one atom's couplings add up to: V +82.4 meV. The model fades them out between 12 and 24 Å, and each sum is of the faded ones, though the chief couplings are given whole.", "In the model this order is stable against every small turn, so no spiral, canting or other order lies lower.", "The magnons are from linear spin-wave theory without anisotropy, and the stiffness D of ħω = Dq² is 2250 meV Å², the geometric mean of three principal values that run from 1900 to 2500. That is an exchange stiffness A of 3.0 pJ/m. The stiffness is for the crystal's own net moment, which is 0.44 times the sum of the model's spins. With the two so far apart, neither stiffness is given as a value. The higher magnons would be broadened by the electrons' spin flips.", "The response is on a k-mesh of 486 points, with a smearing of 0.1 eV.", "A metal's distant couplings converge slowly. In our test on 142 metals of up to 16 atoms, by the force theorem, a k-mesh 1.5 times as fine, with the couplings faded out by 36 Å, changed the mean-field temperature by a median 1%. It changed those stiffnesses and magnon speeds that we would give as values by a median 3%, and one in ten by over 14%, and it reversed the order's stability against small turns in 9 of the metals."]}, "run_times": {"this_property": ["r²SCAN single point (12 atoms, 100 k-points, spin-polarised, light settings): 14 s on 4 vCPUs (AMD EPYC).", "r²SCAN single point with exchange couplings (12 atoms, 486 k-points, spin-polarised): 7.5 min on 8 vCPUs (Intel Xeon).", "UppASD, classical Heisenberg Monte Carlo temperature scan with the model's ground state and spin waves (1 spin and 154 couplings per cell, supercells of some thousands of spins): 3.5 min on 2 vCPUs (AMD EPYC).", "Together these used 68 vCPU-minutes."]}}